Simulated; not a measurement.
{"formula": "Y2Rh3Ge", "space_group": "R-3m", "property": "optical response and colour of a metal", "method": {"name": "r²SCAN", "program": "dft", "known_error": "In our tests on 21 metals, its reflectance near 633 nm missed the measured one by 4 percentage points in the median, but by 19 to 28 in copper, TiN and AuAl₂, and in an earlier test by 38 in VN."}, "notes": ["The spectrum is that of independent particles, without local fields or spin–orbit coupling. The free electrons' damping isn't calculated, but taken as 0.1 eV. The transitions between bands are smeared by 0.1 eV, and their lifetimes, which would smooth peaks and dips, are left out.", "A reflectance is a flat surface's at normal incidence, and the colour is that of its mirror reflection in daylight. They and ε are means over polarisations. The film is free-standing and has that mean ε, and the sunlight is AM1.5G. The sphere is far smaller than the wavelength, and a value for a range is a mean over photon energy.", "The lowest plasmon is taken as the first energy at which ε₁ rises through zero with an ε₂ under 2, or under 5 if that zero is sharp. The strongest peak of energy loss can lie far higher. Over 8 eV ε₁ often grazes zero, so the plasmon can be many eV wide, and another zero could have counted. Its energy hasn't been tested against measurement."], "values": {"unscreened_plasma_energy_of_free_electrons_eV": 4.35, "least_unscreened_plasma_energy_over_polarisations_eV": 3.47, "polarisation_of_plasmon_and_onset": "along c", "lowest_plasmon_eV": 12.32, "interband_onset_eV": null, "reflectance_percent": {"450 nm": 59, "550 nm": 59, "633 nm": 60, "650 nm": 60}, "permittivity_at_633_nm": {"ε1": -1.3, "ε2": 25}, "interband_ε2": {"0.5 eV": 40, "0.75 eV": 44, "1 eV": 35, "1.25 eV": 34, "1.5 eV": 31, "2 eV": 24, "3 eV": 12, "5 eV": 7.7}, "plasmonic_quality_−ε1/ε2_at_633_nm": 0.05, "colour_CIELAB": {"L*": 81, "a*": 0, "b*": 1, "C*": 1}, "sunlight_absorbed_by_an_opaque_piece_percent": 39, "daylight_through_a_10_nm_film_percent": 19, "width_of_hyperbolic_range_eV": 0.0, "absorption_of_a_small_sphere_in_water_um2_per_um3": {"400 to 700 nm": 15, "700 to 1350 nm": 3.6}, "mean_interband_ε2_from_800_to_2500_nm": 37}, "structure": {"cell": {"a": 5.571, "c": 11.824}, "sites": [["Y", "6c", 0, 0, 0.3705], ["Rh", "9d", 0.5, 0, 0.5], ["Ge", "3a", 0, 0, 0]], "relaxed_in": "r²SCAN", "starting_structure": "a calculated one from the Materials Project"}, "ground_state": {"method": "r²SCAN", "program": "dft", "energy_above_hull_meV_per_atom": 0, "magnetic_order": "none"}, "notes_on_the_results": {"notes": ["The free electrons' plasma energy is 4.35 eV (3.5 across c and 5.7 along c). The plasmon is given for light polarised along c, where the crystal conducts best. That polarisation's ε₁ first rises through zero at 3.49 eV, but with an ε₂ of 9.8 that is too damped to count as a plasmon. The lowest zero that is sharp, or has little loss, is the plasmon at 12.32 eV.", "Up to 8 eV, the mean ε₂ of the transitions between bands has local peaks of 44 at 0.8 eV and 10 at 4.5 eV. For light polarised along c, the ε₂ of the transitions between bands is already over 1 at 0.3 eV, the lowest energy that is looked at, so no onset is given. A clear window, in which it stays under 1 just above the plasmon, is looked for only where the plasmon lies under 5 eV.", "At 633 nm, by axis, ε is 2.7 + 29i across c and −9.5 + 17i along c. Depending on the polarisation, it reflects 58% across c and 64% along c, a contrast of 6 points.", "The absorption of a small sphere of it in water has no strong, clear peak between 0.5 and 5 eV, but rises to 61 μm² per μm³ by 5 eV. The sphere's plasmon needs ε₁ near −3.5 and a small ε₂.", "From 0.68 eV to 2.19 eV, ε₁ is negative for one polarisation and positive for another, and that is the widest of several such stretches. But to count as hyperbolic it has to be larger in size than ε₂ in both, and no such range is 0.05 eV wide. Within that stretch it comes nearest at 1.14 eV, where ε is 20 + 30i across c and −32 + 48i along c."]}, "run_times": {"this_property": ["r²SCAN single point with independent-particle optics (6 atoms, 676 k-points, 57 empty bands): 16 min on 4 vCPUs (AMD EPYC)."]}}